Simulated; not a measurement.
{"formula": "Rb3InPu3S8", "space_group": "R-3m", "property": "relaxed structure and formation energy", "method": {"name": "r²SCAN+rVV10", "program": "dft", "known_error": "On compounds of Pa to Cm in our tests, with or without rVV10, it missed over 50 measured formation enthalpies by 0.07 to 0.08 eV per atom and 147 volumes by 2.2% on average."}, "notes": ["A learned potential took the relaxation's first steps, and DFT finished it. No distortion of lower symmetry was looked for, except any that an order of spins or orbitals brings, so the crystal may be unstable against one.", "The values with spin–orbit coupling rest on a further run, with no atom moved and the spins started along c. All the others leave it out. With Pa to Cm we haven't tested the coupling's effect on the formation energy against measurement, and it can differ much between functionals and between programs.", "The hull is built from a list of measured and predicted phases of these elements, in the same method. Most of those were relaxed by a learned potential and then loosely by DFT, which in a few left the potential's cell as it was.", "In our tests the cohesive energies of Th to Cm missed by up to 1 eV per atom.", "The density takes Pu's mass number as 244.", "The states at the Fermi level are averaged over about 0.1 eV.", "A label such as S1 counts that element's sites, in the structure's order.", "The formation energy is relative to bcc Rb, fcc In, distorted δ-Pu (not its usual form, antiferromagnetic in r²SCAN+rVV10, unlike the real metal) and orthorhombic S₈.", "Our list of phases has no other structure of this formula, so none was compared.", "A partly filled 5f shell has several states in r²SCAN, and a calculation can end in one that is up to 0.1 eV per atom above the lowest, with another gap and another ranking of the magnetic orders.", "The moments on plutonium are the spins alone, without the orbital moment, which opposes the spin and is usually as large or larger. The real moments on plutonium, and their order, may be quite different, or they may vanish. With five 5f electrons plutonium's real moment is about 1 μB at most, and with six it is zero, so a larger spin here doesn't mean a larger real moment.", "Plutonium has no stable isotope, so this crystal is radioactive.", "r²SCAN+rVV10 can give a metal moments that are too large, or that the real one lacks, and can choose the wrong order."], "caution": "Some of these results are doubtful; see the notes after them.", "structure": {"cell": {"a": 8.071, "c": 23.102}, "sites": [["Rb", "9d", 0.5, 0, 0.5], ["In", "3a", 0, 0, 0], ["Pu", "9e", 0.5, 0, 0], ["S", "6c", 0, 0, 0.2684], ["S", "18h", 0.1618, 0.8382, 0.0622]], "relaxed_in": "r²SCAN+rVV10", "before_relaxation": {"source": "a calculated one from the Alexandria database", "space_group": "R-3m", "cell": {"a": 8.111, "c": 23.275}, "sites": [["Rb", "9d", 0.5, 0, 0.5], ["In", "3a", 0, 0, 0], ["Pu", "9e", 0.5, 0, 0], ["S", "6c", 0, 0, 0.271], ["S", "18h", 0.1644, 0.8356, 0.0614]]}}, "values": {"formation_energy_eV_per_atom": -1.693, "energy_above_hull_meV_per_atom": 34, "cohesive_energy_eV_per_atom": 4.42, "band_gap_eV": 0.0, "states_at_fermi_level_per_eV_per_atom": 0.55, "unenhanced_sommerfeld_coefficient_mJ_per_K2_per_mol_of_atoms": 1.3, "density_g_per_cm3": 5.2, "volume_Å3_per_atom": 28.96, "magnetic_order": "ferromagnetic", "kind_of_order_is_decided_in_this_method": false, "net_moment_μB_per_formula_unit": 14.0, "formation_energy_with_spin_orbit_eV_per_atom": -1.691, "band_gap_with_spin_orbit_eV": 0.0, "states_at_fermi_level_with_spin_orbit_per_eV_per_atom": 0.68, "dimensions_of_bonding": 3, "is_polar": false, "nearest_neighbours_Å": {"In–S": 2.68, "Pu–S": 2.77, "Rb–S": 3.31}, "neighbours": {"Rb": "6 S (2 at 3.31 and 4 at 3.33 Å)", "In": "6 S at 2.68 Å [InS₆ octahedron, angles 86 to 94°]", "Pu": "6 S at 2.77 Å [PuS₆ octahedron, angles 83 to 97°]", "S1": "3 Pu at 2.77 Å and 3 Rb at 3.31 Å", "S2": "1 In at 2.68 Å, 2 Pu at 2.77 Å and 2 Rb at 3.33 Å"}, "lowest_mixture_of_other_formulas": [{"formula": "RbPuS2", "space_group": "R-3m", "share_of_atoms": 0.48, "formation_energy_eV_per_atom": -1.953, "structure_is_by_analogy": true}, {"formula": "RbInS2", "space_group": "C2/c", "share_of_atoms": 0.267, "formation_energy_eV_per_atom": -1.177, "structure_is_from": "the Materials Project"}, {"formula": "Pu2S3", "space_group": "Pnma", "share_of_atoms": 0.133, "formation_energy_eV_per_atom": -2.157, "structure_is_by_analogy": true}, {"formula": "RbPu2S6", "space_group": "Immm", "share_of_atoms": 0.12, "formation_energy_eV_per_atom": -1.566, "structure_is_by_analogy": true}], "energy_above_that_mixture_meV_per_atom": 34}, "notes_on_the_results": {"notes": ["Through its 6 S, In shares edges with 6 Pu. Through its 6 S, Pu shares edges with 2 In and 4 Pu. That count leaves out Rb.", "The magnetic order is undecided, since the lowest states are too close to rank with confidence.", "Any gap is under 0.05 eV. Its Fermi level lies less than 0.1 eV below a gap of about 0.4 eV, with 1 hole between them for every 15 atoms. r²SCAN puts the filled 5f levels of plutonium too high and the empty ones too low, which can close a gap, and then makes its magnetic order unreliable."]}, "run_times": {"relaxation_and_ground_state": ["The learned potential PET-OMat, first guess at the structure, which DFT may not use (15 atoms): 10 s on 4 vCPUs (AMD EPYC).", "r²SCAN+rVV10 single point (15 atoms, 25 k-points, spin-polarised): 2.5 min on 4 vCPUs (Intel Xeon).", "r²SCAN+rVV10 single point, 10 runs (spin-polarised): from 17 s (15 atoms, 98 k-points, light settings) to 5.2 min (60 atoms, 64 k-points, light settings) on 16 vCPUs (Intel Xeon), summing to 17 min.", "r²SCAN+rVV10 relaxation (15 atoms, 108 k-points, spin-polarised, 6 steps): 3.9 min on 16 vCPUs (Intel Xeon).", "r²SCAN+rVV10 single point with band energies, 2 runs (15 atoms, 6×6×6 k-mesh, spin-polarised): 61 s (bands at 8 k-points) and 82 s (bands at 65 k-points) on 16 vCPUs (Intel Xeon).", "r²SCAN+rVV10 single point with density of states (15 atoms, 4×4×4 k-mesh, 8×8×8 k-mesh for the density of states, spin-polarised): 56 s on 16 vCPUs (Intel Xeon).", "r²SCAN+rVV10+SOC single point with density of states (15 atoms, 4×4×4 k-mesh, 8×8×8 k-mesh for the density of states): 6.6 min on 16 vCPUs (Intel Xeon).", "Together these used 8.5 vCPU-hours."]}}